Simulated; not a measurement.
{"formula": "Sc4SnGeC2", "space_group": "P-6m2", "property": "optical response and colour of a metal", "method": {"name": "r²SCAN", "program": "dft", "known_error": "In our tests on 21 metals, its reflectance near 633 nm missed the measured one by 4 percentage points in the median, but by 19 to 28 in copper, TiN and AuAl₂, and in an earlier test by 38 in VN."}, "notes": ["The spectrum is that of independent particles, without local fields or spin–orbit coupling. The free electrons' damping isn't calculated, but taken as 0.1 eV. The transitions between bands are smeared by 0.1 eV, and their lifetimes, which would smooth peaks and dips, are left out.", "The lowest plasmon is taken as the first energy at which ε₁ rises through zero with an ε₂ under 2, or under 5 if that zero is sharp. The strongest peak of energy loss can lie far higher. Over 8 eV ε₁ often grazes zero, so the plasmon can be many eV wide, and another zero could have counted. Its energy hasn't been tested against measurement."], "values": {"unscreened_plasma_energy_of_free_electrons_eV": 4.73, "least_unscreened_plasma_energy_over_polarisations_eV": 0.66, "polarisation_of_plasmon_and_onset": "across c", "lowest_plasmon_eV": 13.09, "interband_onset_eV": 0.44, "reflectance_percent": {"450 nm": 45, "550 nm": 55, "633 nm": 57, "650 nm": 56}, "permittivity_at_633_nm": {"ε1": -2.7, "ε2": 19}, "interband_ε2": {"0.5 eV": 3.6, "0.75 eV": 3.0, "1 eV": 5.6, "1.25 eV": 14, "1.5 eV": 24, "2 eV": 18, "3 eV": 9.6, "5 eV": 7.3}, "plasmonic_quality_−ε1/ε2_at_633_nm": 0.14, "colour_CIELAB": {"L*": 79, "a*": -2, "b*": 10, "C*": 10}, "sunlight_absorbed_by_an_opaque_piece_percent": 47, "daylight_through_a_10_nm_film_percent": 28, "width_of_hyperbolic_range_eV": 0.44, "absorption_of_a_small_sphere_in_water_um2_per_um3": {"400 to 700 nm": 19, "700 to 1350 nm": 5.2}, "mean_interband_ε2_from_800_to_2500_nm": 9.3}, "structure": {"cell": {"a": 3.352, "c": 14.347}, "sites": [["Sc", "2g", 0, 0, 0.3462], ["Sc", "2h", "1/3", "2/3", 0.1759], ["Sn", "1a", 0, 0, 0], ["Ge", "1d", "1/3", "2/3", 0.5], ["C", "2i", "2/3", "1/3", 0.2587]], "relaxed_in": "r²SCAN", "starting_structure": "a calculated one from the Open Quantum Materials Database"}, "ground_state": {"method": "r²SCAN", "program": "dft", "energy_above_hull_meV_per_atom": 14, "magnetic_order": "none"}, "notes_on_the_results": {"notes": ["A reflectance is a flat surface's at normal incidence, and the colour is that of its mirror reflection in daylight. They and ε are means over polarisations. The film is free-standing, and the sunlight is AM1.5G. The sphere is far smaller than the wavelength, and a value for a range is a mean over photon energy.", "The crystal is so anisotropic that the film is calculated from the whole tensor of ε, and not from its mean. The film's value is the daylight that passes through flat grains which are much wider than the wavelength, averaged over all their orientations, for unpolarised light that falls face on. A single crystal 10 nm thick would pass 25 to 31%, depending on its orientation. A film whose grains are far smaller than its thickness would pass 28%, by Bruggeman's effective medium. We haven't tested either model of the grains against a measured film, and grains of a size between them can give a value outside both.", "The free electrons' plasma energy is 4.73 eV (5.8 across c and 0.7 along c). The plasmon is given for light polarised across c, where the crystal conducts best. That polarisation's ε₁ first rises through zero at 1.07 eV, but with an ε₂ of 11 that is too damped to count as a plasmon. The lowest zero that is sharp, or has little loss, is the plasmon at 13.09 eV.", "Up to 8 eV, the mean ε₂ of the transitions between bands has local peaks of 27 at 1.6 eV and 12 at 4.2 eV. For light polarised across c, the ε₂ of the transitions between bands first reaches 1 at 0.44 eV. A clear window, in which it stays under 1 just above the plasmon, is looked for only where the plasmon lies under 5 eV.", "At 633 nm, by axis, ε is −9.6 + 23i across c and 11 + 12i along c. Depending on the polarisation, it reflects 65% across c and 40% along c, a contrast of 25 points.", "The absorption of a small sphere of it in water has no strong, clear peak between 0.5 and 5 eV, but rises to 62 μm² per μm³ by 5 eV. The sphere's plasmon needs ε₁ near −3.5 and a small ε₂.", "From 0.51 eV to 0.95 eV the crystal is hyperbolic: ε₁ is negative for one polarisation and positive for another, and in both larger in size than ε₂. The loss matters least at 0.77 eV, where ε is −32 + 9.3i across c and 15 + 4.4i along c. Its lower end is set by the positive ε₁, and just beyond it ε is 8.0 + 8.7i along c. Its upper end is set by the negative ε₁, and just beyond it ε is −8.5 + 8.6i across c."]}, "run_times": {"this_property": ["r²SCAN single point with independent-particle optics (8 atoms, 507 k-points, 104 bands, k·p interpolation between the k-points): 59 s on 4 vCPUs (AMD EPYC)."]}}